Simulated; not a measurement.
{"formula": "Na3LiHf2Te6", "space_group": "C2/m", "property": "Bader charges", "method": {"name": "r²SCAN+rVV10, with Bader's analysis of the density", "program": "our DFT code", "known_error": "In our tests on over 100 crystals, our DFT code's and VASP's mean charges of an element differed by 0.01 e in the median, and by about 0.3 e at most, in perchlorates, where our DFT code's match a calculation with all the electrons."}, "notes": ["A Bader charge is not an oxidation state: in a salt it's usually smaller, and in an alloy it also counts how the atoms share the space.", "Our own script averages the atoms' charges, and gives any maximum of the density on a bond between two like atoms of a non-metal or metalloid to those atoms.", "The values leave out spin–orbit coupling.", "The remaining notes are on the crystal's structure and ground state.", "Without spin–orbit coupling, a narrow gap in r²SCAN+rVV10 of a compound of Sb, Te, Hg or Tl can be too wide as well as too narrow.", "With spin–orbit coupling a gap in r²SCAN+rVV10 is usually too narrow, so it needn't be nearer the real one than the gap without."], "values": {"mean_charges_e": {"Na": 0.85, "Li": 0.9, "Hf": 1.91, "Te": -1.21}, "mean_basin_volumes_Å3": {"Na": 9.9, "Li": 4.2, "Hf": 15.0, "Te": 45.9}}, "structure": {"cell": {"a": 7.3, "b": 12.656, "c": 7.745, "beta": 108.32}, "sites": [["Na", "2a", 0, 0, 0], ["Na", "4g", 0, 0.3387, 0], ["Li", "2d", 0, 0.5, 0.5], ["Hf", "4h", 0, 0.168, 0.5], ["Te", "4i", 0.228, 0, 0.721], ["Te", "8j", 0.2478, 0.327, 0.7232]], "relaxed_in": "r²SCAN+rVV10", "starting_structure": "a calculated one from the Alexandria database"}, "ground_state": {"method": "r²SCAN+rVV10", "program": "our DFT code", "energy_above_hull_meV_per_atom": 2, "magnetic_order": "none"}, "run_times": {"this_property": ["Our DFT code, r²SCAN+rVV10 single point with Bader charges (12 atoms, 5×5×5 k-mesh): 17 s on 16 vCPUs (Intel Xeon)."]}}